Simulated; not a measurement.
{"formula": "Sr2LaV3O9", "space_group": "C2/m", "property": "band gap and magnetic moments under pressure", "method": {"name": "r²SCAN+U (U = 1 eV on V), from cells of slightly less and more volume with the shape and atoms relaxed, at 0 K", "program": "dft", "known_error": "In our tests of r²SCAN on nine mostly stiff crystals without moments, the gap's dE/d ln V was on average 1.0 eV from the measured one and its dE/dP 7 meV per GPa, though a soft crystal's error per GPa can be many times that, and those tests say nothing of a magnet's slopes."}, "notes": ["The remaining notes are on the crystal's structure and ground state.", "In our tests on oxides, the gap in r²SCAN with a U missed measured ones by 0.5 eV on average, and was about as often too wide as too narrow.", "r²SCAN+U can choose the wrong magnetic order, or give one to a crystal that really has none.", "With a U, an order of the d orbitals can distort a crystal far more than it really does."], "values": {"gap_slope_with_pressure_meV_per_GPa": -17.8, "gap_slope_with_log_volume_eV": 3.3, "least_direct_gap_slope_with_log_volume_eV": 2.97, "log_moment_slope_with_log_volume": 0.37, "hydrostatic_bulk_modulus_GPa": 185}, "structure": {"cell": {"a": 9.416, "b": 5.525, "c": 6.722, "beta": 91.05}, "sites": [["Sr", "4i", 0.3333, 0, 0.3314], ["La", "2a", 0, 0, 0], ["V", "2c", 0, 0, 0.5], ["V", "4i", 0.3329, 0, 0.8275], ["O", "2b", 0, 0.5, 0], ["O", "4e", 0.25, 0.25, 0], ["O", "4i", 0.1754, 0, 0.67], ["O", "8j", 0.0761, 0.2457, 0.3239]], "relaxed_in": "r²SCAN+U (U = 1 eV on V)", "starting_structure": "a guess, made by putting other elements into another crystal's structure, and relaxing or resizing it with learned potentials"}, "ground_state": {"method": "r²SCAN+U", "program": "dft", "energy_above_hull_meV_per_atom": 8, "band_gap_eV": 0.41, "magnetic_order": "antiferromagnetic"}, "notes_on_the_results": {"notes": ["With 2% less and more volume (steps of 0.02 in ln V), and the shape and atoms relaxed, in the same magnetic order, the pressure changes by +3.88 and −3.52 GPa, which is a bulk modulus of 185 GPa. Each 1% of volume changes a by 0.31%, b by 0.35% and c by 0.34%, and the angles too.", "The r²SCAN+U gap changes by −65 meV when squeezed and by +67 meV when stretched, so dE/d ln V is 3.30 eV and dE/dP is −17.8 meV per GPa.", "The least direct gap changes by −58 meV when squeezed and by +60 meV when stretched, so its dE/d ln V is 2.97 eV and its dE/dP is −16.0 meV per GPa.", "The integral of the spin density's size, which is 0.28 μB per atom, changes by −0.75% when squeezed and by +0.74% when stretched, so d ln m/d ln V is 0.37.", "The remaining notes are on the crystal's structure and ground state.", "The crystal's relaxation began in space group P-3m1 with 15 atoms in the primitive cell, and didn't keep that symmetry."]}, "run_times": {"this_property": ["r²SCAN+U relaxation in a fixed cell, 7 runs (30 atoms, 120 k-points, spin-polarised): from 41 s (1 step) to 2.3 min (7 steps) on 16 vCPUs (AMD EPYC), summing to 10 min.", "r²SCAN+U single point with band energies, 3 runs (30 atoms, 120 k-points, bands at 34 k-points, spin-polarised): 27 to 34 s each on 16 vCPUs (AMD EPYC), summing to 94 s.", "Together these used 3.1 vCPU-hours."]}}